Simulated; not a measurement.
{"formula": "C4H14Cl2N2O", "space_group": "C2/c", "property": "orbital make-up of the electronic states", "method": {"name": "r²SCAN+rVV10, with Löwdin's projections of the states", "program": "our DFT code", "known_error": "In our tests on 61 crystals, our DFT code and VASP agreed within 0.05 eV on a centre and 1 point on a share nine times in ten, but another choice of orbitals often changes a share by 10 to 60% of itself, and typically moves a centre by 0.1 eV, or by 0.3 for an early metal's d and 0.7 for a metal's p."}, "notes": ["Our DFT code projects the states on free atoms' orbitals, made orthogonal by Löwdin's method, and our own script averages over energy, so counts and shares are approximate.", "A shell's centre is the mean energy of the middle 80% of its filled states, over all its element's atoms, and its marks are the means around their 10% and 90% points. Its count includes its share of the bonds, so a formally empty shell has one too.", "Energies are from the valence-band top, and states are counted down to −12 eV. A shell may have gaps between its marks, so its centre is a mean and needn't be a level. Weight in a distant band can pull a mark far out, and the centre too.", "The shares of the highest filled and the lowest empty state are means over any states that are degenerate with them. Those within 0.3 eV can differ, since a flatter band nearby can outweigh that state.", "The rest of the states lies in shells that aren't named, such as most elements' outer s, or in no orbital, as between the atoms.", "The remaining notes are on the crystal's structure and ground state.", "In a crystal of molecules, the gap in r²SCAN+rVV10 was typically 35 to 45% narrower than by G₀W₀ in our tests."], "caution": "Some of these results are doubtful; see the notes after them.", "values": {"filled_shells": {"C 2p": {"electrons_per_atom": 2.9, "centre_eV": -5.02, "lower_mark_eV": -8.7, "upper_mark_eV": -3.1}, "H 1s": {"electrons_per_atom": 0.6, "centre_eV": -5.46, "lower_mark_eV": -9.6, "upper_mark_eV": -3.2}, "O 2p": {"electrons_per_atom": 5.0, "centre_eV": -3.07, "lower_mark_eV": -6.5, "upper_mark_eV": -0.7}, "N 2p": {"electrons_per_atom": 3.6, "centre_eV": -6.98, "lower_mark_eV": -10.3, "upper_mark_eV": -3.0}, "Cl 3p": {"electrons_per_atom": 5.7, "centre_eV": -0.37, "lower_mark_eV": -1.0, "upper_mark_eV": -0.1}}, "shares_within_0.3_eV_of_the_valence_band_top_percent": {"Cl 3p": 92, "O 2p": 3, "C 2p": 2, "N 2p": 1, "H 1s": 1, "the rest": 1}, "shares_within_0.3_eV_of_the_conduction_band_bottom_percent": {"H 1s": 55, "C 2p": 8, "O 2p": 1, "Cl 3p": 1, "N 2p": 1, "the rest": 34}, "shares_of_the_highest_filled_state_percent": {"Cl 3p": 87, "N 2p": 4, "C 2p": 4, "O 2p": 3, "H 1s": 1, "the rest": 1}, "shares_of_the_lowest_empty_state_percent": {"H 1s": 55, "C 2p": 8, "O 2p": 1, "N 2p": 1, "Cl 3p": 1, "the rest": 35}}, "structure": {"cell": {"a": 10.274, "b": 6.029, "c": 13.251, "beta": 104.65}, "sites": [["C", "8f", 0.0192, 0.2268, 0.4748], ["C", "8f", 0.1195, 0.1089, 0.5611], ["H", "8f", 0.0191, -0.0023, 0.3575], ["H", "8f", 0.059, 0.3078, 0.9961], ["H", "8f", 0.0762, 0.4624, 0.7664], ["H", "8f", 0.0686, 0.3482, 0.4364], ["H", "8f", 0.1217, 0.1533, 0.1618], ["H", "8f", 0.1659, 0.2247, 0.6229], ["H", "8f", 0.1971, 0.0265, 0.5316], ["O", "4e", 0, 0.4363, 0.25], ["N", "8f", 0.0507, 0.0676, 0.1066], ["Cl", "8f", 0.1953, 0.1358, 0.8316]], "relaxed_in": "r²SCAN+rVV10", "starting_structure": "a measured one from the Crystallography Open Database"}, "ground_state": {"method": "r²SCAN+rVV10", "program": "our DFT code", "energy_above_hull_meV_per_atom": 106, "magnetic_order": "none"}, "notes_on_the_results": {"notes": ["What a shell has below the lowest energy that is counted, as in the 2s bands of N, O and F, is left out, so its count can be short. That limit may run through a band here, so the marks and centres of N 2p may depend on it."]}, "run_times": {"this_property": ["Our DFT code, r²SCAN+rVV10 single point with density of states (46 atoms, 75 k-points, 605-point k-mesh for the density of states): 95 s on 16 vCPUs (Intel Xeon)."]}}